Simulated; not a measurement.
{"formula": "RbV(SO4)2", "space_group": "R-3", "property": "refractive index and optical absorption", "method": {"name": "r²SCAN+U by independent particles, moved to HSE06's gap, without excitons, local fields, phonons or spin–orbit coupling", "program": "dft", "known_error": "We have no test on magnets, and in our tests on 54 other crystals with direct gaps over 1.2 eV, it missed the refractive index measured below the gap by 3% on average."}, "notes": ["In a magnet one shift for all transitions is crude, and those within an ion's own shell, which colour many such crystals, are missing.", "The onsets share the error of HSE06's gap. In our tests on seven magnetic oxides of Ti or V, HSE06's gap was 0.9 to 2.2 eV wider than the measured one.", "Coordinates of k are in the reciprocal axes of the conventional cell.", "The remaining notes are on the crystal's structure and ground state.", "In our tests on oxides, the gap in r²SCAN with a U missed measured ones by 0.5 eV on average, and was about as often too wide as too narrow.", "r²SCAN+U can choose the wrong magnetic order, or give one to a crystal that really has none."], "caution": "Some of these results are doubtful; see the notes after them.", "structure": {"cell": {"a": 4.84, "c": 24.854}, "sites": [["Rb", "3a", 0, 0, 0], ["V", "3b", 0, 0, 0.5], ["S", "6c", 0, 0, 0.2344], ["O", "6c", 0, 0, 0.2928], ["O", "18f", 0.029, 0.3946, 0.8808]], "relaxed_in": "r²SCAN+U (U = 1 eV on V)", "starting_structure": "a calculated one from the Alexandria database"}, "values": {"refractive_index_at_long_wavelengths": 1.65, "electronic_permittivity": 2.72, "refractive_index_at_589_nm": 1.67, "refractive_index_at_589_nm_by_polarisation": {"across c": 1.67, "along c": 1.66}, "birefringence_at_long_wavelengths": 0.007, "birefringence_at_589_nm": 0.01, "abbe_number": 41, "onset_of_direct_absorption_at_1_per_μm_eV": 3.51, "onset_above_band_gap_eV": 0.19, "onset_of_direct_absorption_at_10_per_μm_eV": 5.06, "direct_absorption_at_589_nm_per_μm": 0, "efficiency_of_an_ideal_solar_cell_0.5_μm_thick_by_direct_absorption_percent": 0.8}, "ground_state": {"method": "r²SCAN+U", "program": "dft", "energy_above_hull_meV_per_atom": 0, "magnetic_order": "ferromagnetic", "kind_of_order_is_decided_in_this_method": false}, "notes_on_the_results": {"notes": ["Every transition is moved up by 1.67 eV, which makes the least direct gap 3.48 eV, as in HSE06. The band gap in HSE06 is 3.32 eV, and without phonons nothing is absorbed between the two.", "The transition across r²SCAN+U's least direct gap, at the zone-boundary point k = (0, 0.5, 1), is forbidden or nearly so: its Kane energy 2|p|²/m is under 0.01 eV. No transition at that point up to 3.0 eV higher has a mean Kane energy of 1 eV.", "Some polarisation reaches 1 per μm at 3.50 eV, but from 3.84 to 4.84 eV none does, and only at 4.96 eV do they all. By axis, it is first reached at 3.50 eV across c and 4.96 eV along c. In between, the strongest absorption falls back to 0.00 per μm, at 4.02 eV.", "Up to 10 eV, the mean ε₂, smoothed by 0.1 eV, has 6 peaks, of which the lowest in energy and the most prominent are 1.7 at 5.2 eV, 1.1 at 6.4 eV, 1.5 at 8.0 eV and 1.5 at 9.0 eV.", "A weaker band lies below the main absorption, and the onset at 1 per μm may be either's.", "The remaining notes are on the crystal's structure and ground state.", "The magnetic order is undecided, since the lowest states are too close to rank with confidence."]}, "run_times": {"this_property": ["HSE06 single point with band energies (12 atoms, 49 k-points, bands at 3 k-points, spin-polarised): 24 s on 16 vCPUs (AMD EPYC).", "r²SCAN+U single point with independent-particle optics (12 atoms, 256 k-points, 84 bands, k·p interpolation between the k-points, spin-polarised): 23 s on 16 vCPUs (AMD EPYC).", "r²SCAN+U single point with independent-particle optics (12 atoms, 256 k-points, 1 k-point for the optics, 23 empty bands, spin-polarised): 19 s on 16 vCPUs (AMD EPYC).", "Together these used 18 vCPU-minutes."]}}